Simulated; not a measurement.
{"formula": "MnInF3", "space_group": "Ama2", "property": "band gap", "method": {"name": "HSE06, without phonons or spin–orbit coupling", "program": "dft", "known_error": "We have no test on such magnets, and in our tests on 44 magnetic insulators of 3d metals HSE06 missed the measured gap by 0.7 eV on average."}, "notes": ["Whether the gap is direct is judged in the zone of the magnetic cell, which is twice as large as the crystal's primitive cell and folds its bands.", "Excitations within a partly filled d shell can absorb light far below this gap.", "HSE06 with spin–orbit coupling isn't set up here for magnets.", "Spin–orbit coupling, which is left out, may change this gap.", "The remaining notes are on the crystal's structure and ground state.", "r²SCAN+U can choose the wrong magnetic order, or give one to a crystal that really has none."], "caution": "The crystal's structure or ground state is in some doubt; see the notes after the results.", "values": {"band_gap_eV": 3.04, "gap_type": "indirect", "least_direct_gap_eV": 3.33, "band_gap_with_spin_orbit_eV": null, "sizes_of_the_largest_moments_within_atomic_spheres_μB": {"Mn": 4.11}}, "structure": {"cell": {"a": 4.039, "b": 13.65, "c": 6.732}, "sites": [["Mn", "4b", 0.25, 0.0995, 0], ["In", "4b", 0.25, 0.3737, 0.0018], ["F", "4b", 0.25, 0.1149, 0.2984], ["F", "4b", 0.25, 0.2266, 0.8555], ["F", "4b", 0.25, 0.4398, 0.4938]], "relaxed_in": "r²SCAN+U (U = 1.7 eV on Mn)", "starting_structure": "a calculated one from the Alexandria database"}, "ground_state": {"method": "r²SCAN+U", "program": "dft", "energy_above_hull_meV_per_atom": 126, "band_gap_eV": 2.5, "magnetic_order": "antiferromagnetic"}, "notes_on_the_results": {"notes": ["The remaining notes are on the crystal's structure and ground state.", "Another structure of this formula, one from the Materials Project in space group R3m, lies 72 meV per atom below the crystal."]}, "run_times": {"this_property": ["HSE06 single point with band energies (20 atoms, 18 k-points, bands at 7 k-points, spin-polarised): 67 s on 16 vCPUs (AMD EPYC)."]}}